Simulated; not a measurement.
{"material": "amorphous Ta₈₆Hf₁₄ oxide", "family": "optical oxide films and glasses", "design": {"base": "Ta", "second": "Hf", "second_percent": 14, "third": null, "third_percent": 0, "fourth": null, "fourth_percent": 0}, "nominal_atomic_percent": {"Hf": 4.08, "O": 70.85, "Ta": 25.07}, "method": "The learned potential PET-MAD-S 1.6 cooled 6 melts of about 100 atoms (starting temperature 4200 to 4400 K) at 93 to 98 K/ps, with its pressure corrected to DFT's, to 45% of their starting temperature, and then to 300 K in a few ps. r²SCAN+rVV10 then relaxed each glass's atoms and volume at 0 K. Springs kept the hot anions from pairing. So fast a quench leaves more disorder than a real glass has, and the composition may really crystallise or unmix. VASP then calculated the cells in r²SCAN+rVV10 at one k-point, without spin. A cell counts as relaxed if no force is over 0.15 eV/Å. A learned potential proposes how the ions follow a strain or a field, and directions in which it slides are pinned. That can leave one cell's modulus a fifth too high. The moduli are Voigt's averages, an upper bound. Neighbours are counted within 1.32 times the cation's usual distance to its three nearest anions, and their means are over the cations. The mean bond length averages each kind of bond's median. The formation energy is from the elements' crystals and molecules, whose runs had their own cutoff and k-meshes, with no correction. The electrons' responses are plain r²SCAN's. The spectrum is of independent electrons on a finer mesh, with the empty bands raised by HSE06's shift. Tauc's line is fitted where α is 30,000 to 200,000 per cm, and no gap is given where it ends well below the cells' lowest transitions. The index is at 633 nm, from ε∞ in a finite field, with that spectrum's dispersion.", "check_against_measurements": {"summary": "Against measurements on dense films and bulk glasses of oxides and oxynitrides, this method's mean error, and its root-mean-square error in a change, were: density 1% low and 5% (45 cases); Young's modulus 18% low and 21% (29 cases); index 1% high and 3% (34 cases); dielectric constant κ 3% low and 37% (76 cases); Tauc gap 13% low and 23% (31 cases, and 1 with no value). Over amorphous materials of all sorts, they were 1% high and 2% for 50 bond lengths, and 1% high and 13% for 53 coordination numbers. No formation energy or thermal conductivity was compared.", "properties": {"density": {"bar": "met", "least_change_taken_as_resolved": "12%"}, "Young's modulus": {"bar": "missed, with an error in a change of 21% (23% among films), against a bar of 11% and 64% for predicting no change", "least_change_taken_as_resolved": "26%"}, "refractive index": {"bar": "missed, with an error in a change of 4.1% among films, against a bar of 3.5% and 19% for predicting no change", "least_change_taken_as_resolved": "7%"}, "dielectric constant κ": {"bar": "missed, with an error in a change of 37% (45% among films), against a bar of 15% and 90% for predicting no change", "least_change_taken_as_resolved": "57%"}, "Tauc gap": {"bar": "missed, with an error in a change of 23%, against a bar of 9% and 39% for predicting no change", "least_change_taken_as_resolved": "26%"}, "mean bond length": {"bar": "missed, with an error in a change of 2.7% among films, against a bar of 2% and 22% for predicting no change", "least_change_taken_as_resolved": "4%"}, "mean coordination number": {"bar": "missed, with an error in a change of 13% (15% among films), against a bar of 10% and 69% for predicting no change", "least_change_taken_as_resolved": "17%"}}}, "density_g_per_cm3": {"mean": 7.442, "standard_error": 0.177, "cells": 6}, "youngs_modulus_gpa": {"mean": 91.895, "standard_error": 10.085, "cells": 6}, "refractive_index": {"mean": 2.076, "standard_error": 0.025, "cells": 4}, "static_dielectric_constant": {"mean": 18.103, "standard_error": 0.476, "cells": 4}, "tauc_gap_ev": {"mean": 4.662, "standard_error": 0.05, "cells": 4}, "mean_coordination": {"mean": 5.707, "standard_error": 0.06, "cells": 6}, "mean_bond_length_angstrom": {"mean": 1.976, "standard_error": 0.004, "cells": 6}, "formation_energy_ev_per_atom": {"mean": -3.099, "standard_error": 0.008, "cells": 6}, "reuss_lower_bound_on_youngs_modulus_gpa": 78.623, "neighbours": {"Hf": {"O": {"number": 6.25, "median_distance_angstrom": 2.092}}, "O": {"Hf": {"number": 0.355, "median_distance_angstrom": 2.092}, "Ta": {"number": 1.993, "median_distance_angstrom": 1.955}}, "Ta": {"O": {"number": 5.62, "median_distance_angstrom": 1.955}}}, "spectrum": {"note": "Near and below the gap it includes the defect states that so fast a quench leaves.", "photon_energy_ev": [3.7, 4.2, 4.7, 5.2, 5.7, 6.2, 6.7, 7.2, 7.7], "epsilon_2": [0.0, 0.0, 0.042, 0.786, 2.608, 4.509, 5.154, 5.363, 4.99]}, "notes_on_the_results": {"remarks": ["HSE06's highest filled and lowest empty levels at Γ, which may be a defect's, lie 4.56, 4.68, 4.78, 4.76 eV apart in the cells. It puts the six levels on each side of the gap 1.06 eV further apart, on average, than r²SCAN does.", "Tauc's line is fitted to the cells' mean r²SCAN spectrum of independent electrons, raised by that much, where α is 30,000 to 200,000 cm⁻¹. α first reaches 10,000 cm⁻¹ at 4.85 eV and 100,000 cm⁻¹ at 5.30 eV.", "The cells' own indices are 2.143, 2.080, 2.050, 2.030, and those cells' mean density is 7.523 g/cm³."]}, "run_times": ["melt and quench on the learned potential PET-MAD-S 1.6 (with VASP's single points, to correct its pressure), 5 runs (96 to 103 atoms): 7,028 to 13,793 s each on 4 vCPUs (AMD EPYC).", "r²SCAN+rVV10 relaxation in VASP, 6 runs (96 to 103 atoms): 647 to 2,172 s each on 16 vCPUs (AMD EPYC, Intel Xeon).", "r²SCAN response to a field in VASP, 4 runs (96 to 103 atoms): 2,270 to 3,712 s each on 16 vCPUs (AMD EPYC).", "r²SCAN+rVV10 force constants in VASP, 4 runs (96 to 103 atoms): 727 to 1,064 s each on 16 vCPUs (AMD EPYC, Intel Xeon).", "r²SCAN+rVV10 elastic constants in VASP, 6 runs (96 to 103 atoms): 820 to 3,061 s each on 16 vCPUs (AMD EPYC, Intel Xeon).", "HSE06 levels in VASP, 4 runs (96 to 103 atoms): 283 to 491 s each on 16 vCPUs (AMD EPYC, Intel Xeon).", "r²SCAN optical spectrum in VASP, 4 runs (96 to 103 atoms): 450 to 1,815 s each on 16 vCPUs (AMD EPYC).", "r²SCAN response to a field in VASP (again, by damped steps, as the Born charges had missed their sum rule) (96 atoms): 4,203 s on 16 vCPUs (AMD EPYC).", "melt and quench on the learned potential PET-MAD-S 1.6 (96 atoms): 4,670 s on 4 vCPUs (Intel Xeon)."]}